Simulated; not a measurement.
{"formula": "NH4MgPO4·6H2O", "space_group": "Pmn2_1", "property": "orbital make-up of the electronic states", "method": {"name": "r²SCAN+rVV10, with Löwdin's projections of the states", "program": "our DFT code", "known_error": "In our tests on 61 crystals, our DFT code and VASP agreed within 0.05 eV on a centre and 1 point on a share nine times in ten, but another choice of orbitals often changes a share by 10 to 60% of itself, and typically moves a centre by 0.1 eV, or by 0.3 for an early metal's d and 0.7 for a metal's p."}, "notes": ["Our DFT code projects the states on free atoms' orbitals, made orthogonal by Löwdin's method, and our own script averages over energy, so counts and shares are approximate.", "A shell's centre is the mean energy of the middle 80% of its filled states, over all its element's atoms, and its marks are the means around their 10% and 90% points. Its count includes its share of the bonds, so a formally empty shell has one too.", "What a shell has below the lowest energy that is counted, as in the 2s bands of N, O and F, is left out, so its count can be short.", "Energies are from the valence-band top, and states are counted down to −12 eV. A shell may have gaps between its marks, so its centre is a mean and needn't be a level. Weight in a distant band can pull a mark far out, and the centre too.", "The shares of the highest filled and the lowest empty state are means over any states that are degenerate with them. Those within 0.3 eV can differ, since a flatter band nearby can outweigh that state.", "The remaining notes are on the crystal's structure and ground state.", "In a crystal of molecules, the gap in r²SCAN+rVV10 was typically 35 to 45% narrower than by G₀W₀ in our tests."], "caution": "Some of these results are doubtful; see the notes after them.", "values": {"filled_shells": {"N 2p": {"electrons_per_atom": 4.2, "centre_eV": -7.01, "lower_mark_eV": -7.3, "upper_mark_eV": -5.1}, "H 1s": {"electrons_per_atom": 0.4, "centre_eV": -6.82, "lower_mark_eV": -7.6, "upper_mark_eV": -4.4}, "P 3p": {"electrons_per_atom": 1.1, "centre_eV": -4.26, "lower_mark_eV": -6.6, "upper_mark_eV": -2.6}, "O 2p": {"electrons_per_atom": 5.1, "centre_eV": -3.03, "lower_mark_eV": -7.1, "upper_mark_eV": -0.5}}, "shares_within_0.3_eV_of_the_valence_band_top_percent": {"O 2p": 98, "H 1s": 1, "the rest": 1}, "shares_within_0.3_eV_of_the_conduction_band_bottom_percent": {"H 1s": 48, "O 2p": 2, "the rest": 49}, "shares_of_the_highest_filled_state_percent": {"O 2p": 99, "the rest": 1}, "shares_of_the_lowest_empty_state_percent": {"H 1s": 49, "O 2p": 1, "the rest": 51}}, "structure": {"cell": {"a": 6.902, "b": 6.049, "c": 11.128}, "sites": [["N", "2a", 0, 0.1217, 0.0003], ["H", "2a", 0, 0.1449, 0.0915], ["H", "2a", 0, 0.2709, 0.9529], ["H", "2a", 0, 0.678, 0.3959], ["H", "2a", 0, 0.7769, 0.5278], ["H", "4b", 0.1205, 0.0275, 0.9803], ["H", "4b", 0.1169, 0.5084, 0.2412], ["H", "4b", 0.1808, 0.877, 0.7166], ["H", "4b", 0.1798, 0.6673, 0.9331], ["H", "4b", 0.202, 0.2953, 0.5544], ["H", "4b", 0.2512, 0.1245, 0.7298], ["Mg", "2a", 0, 0.1289, 0.3613], ["P", "2a", 0, 0.499, 0.733], ["O", "2a", 0, 0.4469, 0.2819], ["O", "2a", 0, 0.5198, 0.8714], ["O", "2a", 0, 0.7314, 0.6752], ["O", "2a", 0, 0.8163, 0.4412], ["O", "4b", 0.1839, 0.3755, 0.6918], ["O", "4b", 0.2062, 0.0304, 0.2411], ["O", "4b", 0.2224, 0.235, 0.4718]], "relaxed_in": "r²SCAN+rVV10", "starting_structure": "a measured one from the Crystallography Open Database"}, "ground_state": {"method": "r²SCAN+rVV10", "program": "our DFT code", "energy_above_hull_meV_per_atom": 0, "magnetic_order": "none"}, "notes_on_the_results": {"notes": ["The rest of the states lies in shells that aren't named, such as most elements' outer s, or in no orbital, as between the atoms. At the conduction-band bottom it is so large that the named shells are a poor description. Most metals' empty p shells aren't projected on, so their neighbours' counts and shares take in part of that weight."]}, "run_times": {"this_property": ["Our DFT code, r²SCAN+rVV10 single point with density of states (58 atoms, 48 k-points, 360-point k-mesh for the density of states): 80 s on 16 vCPUs (AMD EPYC)."]}}